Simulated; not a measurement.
{"molecule": "Be(OH)2", "what": "The cross section and rate for the ionisation of dihydroxoberyllium by electrons, with its polarisability, in the gas", "formula": "H2BeO2", "ligands": {"OH": "hydroxo"}, "about": "Each species is calculated as one molecule in vacuum, in its lowest form found. Molecules are chosen to fill series, and some have never been made.", "series": ["The ions of M(OH)2, in the gas", "The ions of BeX2, in the gas"], "method": {"structure": "The lowest form found of the neutral, a singlet, from starts that the learned potential OrbMol-v2 proposed. It was relaxed in ωB97X-D3(BJ), in PySCF.", "cross_section": "The binary-encounter-Bethe (BEB) model of Kim and Rudd (Phys. Rev. A 50, 3954), a formula with no fitted constant, on the binding and kinetic energies of Hartree–Fock orbitals from PySCF 2.15.1. Those are in def2-TZVP. The level with the largest share (100%) of the orbital that ωB97X-D3(BJ)'s ion lacks is moved to ωB97M-V's vertical ionisation energy, as is any that lies above that, and the others keep Hartree–Fock's energies, which are often too deep. The rates depend strongly on those levels, so they're rougher than the peak. It's the total over all the ions that a collision gives, but leaves out excitation followed by autoionisation. Orbitals of like energies are listed together.", "on_G₀W₀'s_levels": "The same sum, on ωB97X-D3(BJ)'s orbitals in that basis, with their binding energies from PySCF's G₀W₀ (density-fitted, by analytic continuation), and with no level moved. Each estimates a band of the photoelectron spectrum, without spin–orbit coupling, though beyond about 20 eV a real band often breaks up into satellites. Levels that DFT puts deeper than 40 eV only keep DFT's energies, and are marked so. A level's make-up is Löwdin's, in the free atoms' orbitals.", "dipole_and_polarisability": "ωB97M-V without its VV10 term, in PySCF, with all electrons in x2c-TZVPPall and diffuse functions. The polarisability is the electronic part alone, from the dipole in small static fields."}, "checks_against_measurements": ["On 13 measured peak cross sections of main-group molecules (etchants, CO2 and halides of Si, Ga, Ge and Sn), BEB on Hartree–Fock's levels is off by a mean of 1.54 Å² (20.6%), and it misses the limits that were set beforehand (20% in values, 50% in their differences, and 85% of those with the right sign). Its mean signed error is -9.8%, and its largest is 3.71 Å². Its differences between related molecules are 38% off, and 10 of the 11 that are clearly not zero have the right sign. On those 13, BEB on G₀W₀'s levels is off by 22.7%, and misses the limits too. On 7 more (alcohols, oxides of nitrogen and C2H2), which are too few to judge, the two are off by 12.5% and 20.6%, or 16.1% and 19.5% with a rough value for SiMe4.", "The rates, and the cross sections away from the peak, aren't checked.", "On 240 measured photoelectron bands up to 20 eV, of 50 small closed-shell molecules with no metal (matched in order), G₀W₀ is off by a mean of 0.24 eV (1.6%) and at most 1.0 eV, which passes the limit of 3% that was set beforehand. On 58 measured first bands of closed shells, many with heavy atoms, G₀W₀ is off by a mean of 0.15 eV (1.3%) and at most 0.5 eV, which passes the limit of 3% that was set beforehand. Radicals' aren't checked.", "On 16 measured polarisabilities (of hydrides, halides, three metallocenes and OsO4), ωB97M-V is off by a mean of 0.31 Å³ (3.6%), which passes the limit of 6% that was set beforehand, as do its trends. It had no case like this one, so this counts as unchecked."], "vertical_ionisation_energy_eV": {"ωB97M-V": 11.89, "PBE0-D3(BJ)": 11.53, "r²SCAN-D4": 11.26, "B2GP-PLYP-D3(BJ)": 11.95, "CCSD(T)": 12.19}, "Hartree–Fock_orbitals_[binding_eV,kinetic_eV,electrons]": [[13.3, 57.9, 4, "moved to the ionisation energy"], [14.3, 56.6, 4], [18.5, 52.3, 4], [35.4, 73.1, 4], [126.8, 183.7, 2], [558.7, 794.4, 4]], "BEB_cross_section_Å²": {"12 eV": 0.0127, "15 eV": 0.441, "20 eV": 1.45, "30 eV": 3.13, "50 eV": 4.69, "70 eV": 5.21, "100 eV": 5.29, "200 eV": 4.49, "500 eV": 2.79, "1000 eV": 1.73}, "its_peak": {"eV": 90, "Å²": 5.31}, "BEB_rate_coefficient_for_Maxwellian_electrons_m³_per_s": {"kT = 2 eV": {"value": 5.9e-17, "with_the_methods'_highest_and_lowest_ionisation_energies": [5.1e-17, 8.2e-17]}, "kT = 3 eV": {"value": 6.3e-16, "with_the_methods'_highest_and_lowest_ionisation_energies": [5.8e-16, 7.9e-16]}, "kT = 5 eV": {"value": 5.1e-15, "with_the_methods'_highest_and_lowest_ionisation_energies": [4.8e-15, 5.8e-15]}, "kT = 10 eV": {"value": 3.1e-14, "with_the_methods'_highest_and_lowest_ionisation_energies": [3e-14, 3.3e-14]}}, "on_G₀W₀'s_levels": {"G₀W₀_levels_[binding_eV,kinetic_eV,electrons,make-up]": [[12.2, 59.4, 4, "98% O 2p"], [13.0, 56.5, 4, "94% O 2p"], [17.6, 53.8, 4, "76% O 2p"], [30.9, 73.8, 4, "77% O 2s"], [112.1, 183.3, 2, "99% Be 1s", "DFT's"], [522.3, 793.9, 4, "100% O 1s", "DFT's"]], "BEB_cross_section_Å²": {"15 eV": 0.52, "20 eV": 1.64, "30 eV": 3.38, "50 eV": 5.05, "70 eV": 5.57, "100 eV": 5.64, "200 eV": 4.77, "500 eV": 2.95, "1000 eV": 1.83}, "its_peak": {"eV": 88, "Å²": 5.67}, "BEB_rate_coefficient_for_Maxwellian_electrons_m³_per_s": {"kT = 2 eV": 6.4e-17, "kT = 3 eV": 7e-16, "kT = 5 eV": 5.6e-15, "kT = 10 eV": 3.3e-14}, "agreement": "Its first level, at 12.11 eV, is 2% above ωB97M-V's vertical ionisation energy. Its peak is 7% above that on Hartree–Fock's levels, and its rate at kT = 3 eV is 10% above theirs."}, "in_ωB97M-V": {"dipole_moment_D": 1.61, "mean_polarisability_Å³": 3.53}, "atoms_in_ωB97X-D3(BJ)_Å": "Be 0.000 0.000 0.000; O -0.063 -1.430 -0.084; H 0.528 -2.011 -0.555; O -0.020 1.432 0.064; H 0.318 1.988 0.761", "run_times": ["ωB97X-D3(BJ) relaxations of a neutral species, with its vibrations, and its single points in four functionals and with spin–orbit coupling, and its ions at that structure, its Hartree–Fock orbitals and its dipole in small fields, in PySCF (5 atoms): 84 s on 4 vCPUs (AMD EPYC).", "ωB97X-D3(BJ) single points of a neutral and its cation, with the neutral's Hartree–Fock orbitals and G0W0 levels, in PySCF (5 atoms): 11 s on 4 vCPUs (AMD EPYC)."]}